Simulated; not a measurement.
{"property": "core-level binding energies and their shifts (XPS)", "surface": "α-cristobalite SiO₂(101) with 4.9 F per nm²", "species": "O (oxygen atom), adsorbed whole. It is bonded to 1 O and 1 Si of the surface. Within the slab 1 Si–O bond opened.", "structure_from": "r²SCAN+rVV10 in our DFT code relaxed it, after a search with a learned potential. It's the lowest structure found in which the adsorbate stays whole, and its reactions, which may lead lower, weren't searched for. In that functional it lies at -1.08 eV from the clean slab and the free adsorbate.", "series": ["Core levels after adsorption of single atoms on α-cristobalite SiO₂(101) with 4.9 F per nm², changing the element", "Core levels after adsorption of OHx on α-cristobalite SiO₂(101) with 4.9 F per nm², changing the number of H", "Core levels after adsorption of O on fluorinated crystalline oxides, changing the oxide", "Core levels after adsorption of O on fluorinated SiO₂, changing its form and face", "Core levels after adsorption of O on α-cristobalite SiO₂(101), changing how the surface is ended"], "slab": "The slab was cut from the bulk crystal, with two sheets of tetrahedra. Its lowest layers are held at the bulk's places, and their cut bonds are capped with H. Its top was annealed with the learned potential PET-MAD-S 1.6, and r²SCAN+rVV10 then chose among several forms. Here its cell has 57 O, 32 Si, 8 H and 8 F in all, on 1.63 nm², which makes 0.61 of the added species per nm².", "definition": "A binding energy is the energy that takes one electron out of that atom's core shell, with the other electrons relaxed and the nuclei held, as in the main line of an X-ray photoelectron spectrum (XPS). It counts from the clean face's vacuum level, with the substrate's own lines held where they are on the clean face, as spectra are aligned in practice. A measured spectrum counts from the sample's Fermi level, and so lies several eV lower, so it's the distances between the lines here, the substrate's included, that compare with one. A shift is this line less the other, so that a positive one is a higher binding energy. Its initial-state part is the change in the depth of the shell's Kohn–Sham level without a hole, and its final-state part is the rest, which is negative where the hole is better screened. Satellites, multiplets and vibrations are left out.", "method": "Plane-wave PAW DFT in VASP 6.6.1, in r²SCAN, HSE06 and PBEsol, all on that one structure, with a cutoff of 450 eV, real-space projectors, Gaussian smearing of 0.05 eV, the Γ point, and the Coulomb kernel cut off across the vacuum. The PAW files are O, Si_GW, H and F. Each energy is the difference of two self-consistent total energies, with and without the hole (ΔSCF). The hole is spherical and has no spin, and the rest of the core is frozen. The runs have no spin. The electron leaves the slab. Our own classical correction turns the thin slab, with a hole in every cell, into a thick solid with one hole. It treats the hole as a charge in a layered dielectric (after Komsa and Pasquarello, Phys. Rev. Lett. 110, 095505, 2013), whose permittivity is the slab's own answer to a field in r²SCAN. With a hole the bands' fillings are held, with few or no empty bands, so VASP's warnings of too few bands and of their order are expected. The energy is minimised until a step gains under 3 meV, or for at most 16 steps (twice, if those still gain over 30), in PBEsol from the ground state's orbitals, and then in each other functional from the last one's. That aims at the state which grows out of the ground state, though where the hole pulls an empty level down, electrons can drift into it. Charges are Bader's, from critic2, and count the hole's own. They're only a rough guide to a shift, since a hole makes its atom's basin swell, and the border between two atoms of one element moves easily. So a species' gain of Bader electrons overstates what the hole draws from the slab, most of all where its atom is bonded to the surface. A bond here is a distance within about 0.4 Å of the sum of two covalent radii.", "scale": "The calculation gives only differences, so each functional is made to match one measured line of each element, which no shift depends on: O 1s at 539.9 eV in H2O gas (as given by Ozaki et al., 2016); Si 2p3/2 at 107.1 eV in SiH4 gas (our estimate from the 107.3 eV that Ozaki et al., 2016 give for Si 2p, which we take for the doublet's centre).", "known_errors": "Our lab check was on OH, water and small molecules on oxides, half of them on TiO₂. r²SCAN missed 14 measured shifts between two lines of one element in one sample by 0.30 eV on average, or 11% of their mean size (HSE06 by 0.31 eV and PBEsol by 0.29 eV), and by 1.1 at most, and had the right sign in 14 of the 14 of 0.2 eV or more. It missed 4 distances between lines of unlike elements by 0.34 eV on average, or 0.16% (HSE06 by 0.26 eV and PBEsol by 0.53 eV), and by 0.5 at most. That met our own marks. It had no case like this one, with such a species on this sort of substrate, so these values' errors may be larger. On the molecules by which we chose the PAW files, r²SCAN's shifts differed on average from those of all-electron PySCF, whose whole core relaxes, by 0.03 eV for O (2%; 8 molecules; 0.05 eV in the final-state part alone) and 0.18 eV for Si (7%; 6 molecules; 0.11 eV in the final-state part alone). In tests on a few insulators and semiconductors, a line moved by 0.03 eV on average and 0.16 at most with the holes twice as far apart, at the same coverage (21 holes, in PBEsol); by 0.03 eV on average and 0.10 at most with a thicker slab (9 holes, in PBEsol); by 0.01 eV on average and 0.08 at most with a finer k-mesh (15 holes, in PBEsol); by 0.03 eV on average and 0.13 at most with a cutoff of 600 eV and exact projectors (9 holes, in r²SCAN). Between our thin slabs of one compound, the distance of the substrate's own lines from each other varies by up to about 0.4 eV (0.7 in SrTiO₃). No shift of a surface species from a free molecule was checked against measurements, and such a one also has the error of the face's vacuum level. The lines are for this coverage, and include the field of the species in the other cells. In three PBEsol tests outside metals, a quarter of the coverage moved a line by 0.14 to 0.37 eV, or 14 to 27% of the species' change to the vacuum level. A line also depends on its structure: bonds 0.02 Å shorter moved one molecule's Hf 4f by 0.22 eV.", "substrate": {"about": "Its own lines are of a hole on one atom near the clean slab's middle, which is only 4 Å under its outermost atoms, moved by their initial-state shifts to the mean of that element's atoms there.", "binding_energy_eV": {"Si 2p3/2": {"r²SCAN": 109.78, "HSE06": 109.84, "PBEsol": 109.51}, "O 1s": {"r²SCAN": 538.98, "HSE06": 538.97, "PBEsol": 538.93}}, "electronic_permittivity_in_the_slab's_middle_in_r²SCAN": 2.2, "change_of_the_vacuum_level_from_the_clean_face's_in_r²SCAN_eV": 0.04}, "lines": [{"line": "O 1s", "atom": "O1", "which_is": "O, bonded to O and Si of the surface", "atoms_like_it_with_itself": 1, "bond_lengths_ang": {"surface O": [1.49], "surface Si": [1.65]}, "height_over_the_clean_face's_outermost_heavy_atom_ang": -1.1, "doubt": "Its energy was slow to settle, probably as electrons drifted into a level that the hole pulls down. So every functional's value may include some or all of that transfer, and a measured line may be split, or lie higher. ", "binding_energy_eV": {"r²SCAN": 540.14, "HSE06": 540.31, "PBEsol": 540.12}, "shifts": [{"from": "the substrate's own line", "eV": {"r²SCAN": 1.17, "HSE06": 1.34, "PBEsol": 1.19}, "initial-state_part_in_r²SCAN_eV": 1.39, "final-state_part_in_r²SCAN_eV": -0.22}, {"from": "free H2O's O bonded to 2 H", "eV": {"r²SCAN": 0.24, "HSE06": 0.41, "PBEsol": 0.21}, "initial-state_part_in_r²SCAN_eV": 3.07, "final-state_part_in_r²SCAN_eV": -2.83}], "in_r²SCAN": {"bader_charge_without_and_with_the_hole_e": [-0.8, -0.44], "species'_gain_of_bader_electrons_with_the_hole": 0.64, "correction_for_the_hole's_images_already_included_eV": 1.89}}, {"line": "O 1s", "atom": "O2", "which_is": "surface O bonded to Si, and to O of the species", "atoms_like_it_with_itself": 1, "bond_lengths_ang": {"Si": [1.66], "species O": [1.49]}, "height_over_the_clean_face's_outermost_heavy_atom_ang": -2.5, "doubt": "Its energy was slow to settle, probably as electrons drifted into a level that the hole pulls down. So every functional's value may include some or all of that transfer, and a measured line may be split, or lie higher. ", "binding_energy_eV": {"r²SCAN": 540.3, "HSE06": 540.41, "PBEsol": 540.27}, "shifts": [{"from": "the substrate's own line", "eV": {"r²SCAN": 1.32, "HSE06": 1.44, "PBEsol": 1.34}, "initial-state_part_in_r²SCAN_eV": 1.49, "final-state_part_in_r²SCAN_eV": -0.17}], "in_r²SCAN": {"bader_charge_without_and_with_the_hole_e": [-0.83, -0.45], "correction_for_the_hole's_images_already_included_eV": 1.89}}, {"line": "Si 2p3/2", "atom": "Si3", "which_is": "surface Si bonded to F and 2 O, and to O of the species", "atoms_like_it_with_itself": 1, "bond_lengths_ang": {"F": [1.57], "O": [1.6, 1.61], "species O": [1.65]}, "height_over_the_clean_face's_outermost_heavy_atom_ang": -1.5, "binding_energy_eV": {"r²SCAN": 110.02, "HSE06": 110.11, "PBEsol": 109.72}, "shifts": [{"from": "the substrate's own line", "eV": {"r²SCAN": 0.24, "HSE06": 0.26, "PBEsol": 0.21}, "initial-state_part_in_r²SCAN_eV": 0.09, "final-state_part_in_r²SCAN_eV": 0.15}], "in_r²SCAN": {"bader_charge_without_and_with_the_hole_e": [3.23, 3.51], "correction_for_the_hole's_images_already_included_eV": 1.91}}], "agreement_of_the_functionals": {"shifts_whose_sign_they_agree_on": 4, "shifts_whose_sign_they_disagree_on": 0, "their_mean_span": "0.13 eV, or 18% of the shifts' mean size"}, "clean_face's_top_atoms'_binding_energies_in_r²SCAN_eV": ["Si bonded to F and 3 O, 1.4 Å deep: 110.02", "O bonded to 2 Si, 1.4 Å deep: 539.25", "Si bonded to 4 O, 2.4 Å deep: 109.81", "Si bonded to F and 3 O, 1.9 Å deep: 110.06", "O bonded to 2 Si, 2.5 Å deep: 539.20", "Si bonded to 4 O, 2.9 Å deep: 109.77"], "structure": {"about": "In Å, with z along the outward normal. The atoms with lines are numbered, and the rest of the species and the slab's nearest atoms follow.", "cell_ang": [[12.857, 0.0, 0.0], [-2.052, 12.692, 0.0], [0.0, 0.0, 19.0]], "atoms": ["O1 0.00 0.00 0.00", "O2 -0.54 -0.34 -1.35", "Si3 1.58 0.22 -0.44", "F 2.26 0.65 0.91", "O 2.20 -1.16 -0.95", "O 1.79 1.36 -1.55", "Si -1.96 0.51 -1.31", "O -2.54 0.33 -2.81", "O -1.69 2.05 -0.94", "O -2.98 -0.16 -0.26", "Si 2.50 2.80 -1.73", "Si 1.90 -2.70 -1.33", "O 1.23 -2.83 -2.79", "O -1.71 -3.51 -0.73", "O 3.77 2.92 -0.73", "O 0.89 -3.39 -0.28", "O 0.13 -1.36 -4.70"]}, "run_times": ["the ground state of a slab in VASP, in PBEsol and then r²SCAN and then HSE06, with its answer to a field (105 atoms): 861 s on 16 vCPUs (AMD EPYC).", "a core hole of a slab in VASP, in PBEsol and then r²SCAN and then HSE06, 3 runs (105 atoms): 545 to 1,122 s each on 16 vCPUs (AMD EPYC, Intel Xeon)."]}